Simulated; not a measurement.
{"molecule": "Ir(hfac)", "what": "How (hexafluoroacetylacetonato)iridium ionises, takes up an electron and breaks into ions, in the gas", "formula": "C5HF6IrO2", "ligands": {"hfac": "hexafluoroacetylacetonato"}, "about": "Each species is calculated as one molecule in vacuum, in its lowest form found. Molecules are chosen to fill series, and some have never been made.", "series": ["The ions of M(hfac), in the gas", "The ions of IrX, in the gas", "The ions of Ir(hfac)(C2H4)ₙ, in the gas", "The ions of Ir(hfac)(CO)ₙ, in the gas", "Ions by the loss of hfac from M(hfac), in the gas", "Ions by the loss of X from IrX, in the gas", "Ions by the loss of hfac from Ir(hfac)(C2H4)ₙ, in the gas", "Ions by the loss of hfac from Ir(hfac)(CO)ₙ, in the gas"], "method": {"program": "PySCF 2.15.1, with density fitting. Our own code converges most of its orbitals, by direct minimisation, moves the atoms, and does some of its sums in a faster order.", "structures": "Relaxed in ωB97X-D3(BJ) and def2-TZVP (def2-SVP on C and H past 12 atoms), with core potentials beyond Kr, and with diffuse s and p functions for an anion. Differences of its forces gave the harmonic vibrations. Hirshfeld's charges and spins rest on spherical, spin-restricted Hartree–Fock atoms in their ground configurations, with fractional fillings.", "search": "A neutral's shapes, conformers and spins were searched with the learned potential OrbMol-v2, and then with DFT. Each ion was relaxed in its likely spins, first in def2-SVP, from the neutral's structure, from forms that the potential proposed and, with up to 8 atoms, from stretched and bent ones. It's the lowest form that any start reached, even if its bonds changed. Other isomers weren't searched for, and may lie lower.", "energies": "Differences of single points on those structures, with all electrons and scalar relativity (X2C), in x2c-TZVPPall with diffuse s, p and d functions (on H, x2c-TZVPall with a diffuse s). Each electronic state is the lowest found in ωB97X-D3(BJ), and the other methods start from it. Open shells are unrestricted, and so is a singlet where that was found to lower it. The main method is ωB97M-V, whose VV10 term is added after convergence, and B2GP-PLYP is a double hybrid. Each species has the spin that is lowest in ωB97M-V, unless all three other functionals put another lower. PBE0, and r²SCAN more so, tend to spread a hole or an extra electron too widely, which makes such ions too stable. An anion counts only if it holds its electron, in ωB97M-V and at its own structure, since the energy of one that doesn't depends on the basis.", "shared_terms": "Every method's value includes the same spin–orbit shift, from two-component X2C with Boettger's screening, in a split-valence basis, with 30% exact and 70% non-collinear Slater exchange, whose spin part is scaled where a transition metal's spin would otherwise change. In tests that scaling itself lowered a state by up to 0.14 eV (2% of an ionisation energy), and which states had it isn't recorded. The shift can also miss much of a degenerate level's lowering, which matters most in small radicals of heavy metals. Adiabatic values and thresholds are for 0 K, with the same unscaled zero-point energies. Vertical ones have none. An affinity is positive where the anion lies below the neutral.", "neutrals_whose_search_was_refined_in_PBE0-D3(BJ)_in_dft": ["Ir(hfac)", "hfac"]}, "checks_against_measurements": ["On 24 measured vertical ionisation energies of transition metals' compounds (d⁰ and d¹⁰ halides and oxides, metallocenes and two carbonyls), ωB97M-V is off by a mean of 0.22 eV (2.3%), which passes the limit of 5% that was set beforehand, as do its trends. It had no case like this one, so this counts as unchecked.", "On 23 measured adiabatic ionisation energies of transition metals' compounds (small oxides, carbonyls, Cp compounds and three monofluorides), ωB97M-V is off by a mean of 0.22 eV (2.9%), which passes the limit of 5% that was set beforehand, as do its trends. It had no case like this one, so this counts as unchecked.", "On 36 measured adiabatic electron affinities of transition metals' compounds (mostly oxides and carbonyls, with only two halides), ωB97M-V is off by a mean of 0.20 eV (9.8%), which passes the limit of 12% that was set beforehand, as do its trends. It had no case like this one, so this counts as unchecked.", "On 14 measured vertical detachment energies (two thirds of them of metal halides' closed-shell anions), ωB97M-V is off by a mean of 0.13 eV (2.7%), but that is too few to judge. It gave no value for 1 more. Its mean signed error is -2.0%, and its largest is 0.22 eV. Its differences between related molecules are 17% off, and 5 of the 5 that are clearly not zero have the right sign. The other methods' mean errors are PBE0-D3(BJ) 11.1% on 14, r²SCAN-D4 15.0% on 14, B2GP-PLYP-D3(BJ) 5.4% on 14, CCSD(T) 1.2% on 14.", "On 16 measured thresholds of dissociative ionisation (of halomethanes, three hydrides and three carbonyls), ωB97M-V is off by a mean of 0.25 eV (2.1%), which passes the limit of 3% that was set beforehand, as do its trends. It had no case like this one, so this counts as unchecked.", "Vertical affinities and the other thresholds have no check of their own."], "check_of_the_search": "120 of these molecules, of up to 25 atoms, were drawn at random and calculated again from other starts, with twice the search. Of 63 main-group ones, 59 kept their ionisation energies and adiabatic affinity within 0.05 eV (about 0.5% of an ionisation energy), and in 1 a value changed by over 0.2 eV or only one search found the ion. Of 57 with a transition metal, 54 kept their ionisation energies and adiabatic affinity within 0.05 eV (about 0.5% of an ionisation energy), and in none a value changed by over 0.2 eV or only one search found the ion.", "check_in_a_second_code": "Psi4 1.11 repeated ωB97M-V's single points for 56 small molecules drawn at random, from its own first guess and with no search for the electronic state. Of 99 adiabatic ionisation energies and affinities, 88 agree within 0.02 eV (about 0.2% of an ionisation energy, or 1% of an affinity), and 9 differ by over 0.1 eV. In 8 of those Psi4's total energies are the higher, as they would be if it stopped in a higher state. The median difference is 0.3 meV. ", "doubts": ["Some of these results are doubtful; see the notes after them."], "ionisation": {"vertical_ionisation_energy": {"eV": {"ωB97M-V": 7.87, "PBE0-D3(BJ)": 7.94, "r²SCAN-D4": 8.0, "B2GP-PLYP-D3(BJ)": 8.14}, "agreement": "They agree on its sign, and span 0.27 eV (3% of ωB97M-V's).", "of_which_eV": {"spin–orbit": -0.17}}, "adiabatic_ionisation_energy": {"eV": {"ωB97M-V": 7.8, "PBE0-D3(BJ)": 7.88, "r²SCAN-D4": 7.96, "B2GP-PLYP-D3(BJ)": 8.08}, "agreement": "They agree on its sign, and span 0.28 eV (4% of ωB97M-V's).", "of_which_eV": {"zero-point": 0.01, "spin–orbit": -0.18}}, "the_ion's_relaxation_from_the_neutral's_structure_in_ωB97M-V_eV": -0.07, "the_orbital_that_is_emptied_in_ωB97M-V": {"percent_on": {"Ir 5d": 77, "Ir 6s": 20}, "rms_radius_Å": 1.2, "without_that_electron_it_is_a": "doublet"}}, "attachment": {"vertical_electron_affinity": {"eV": {"ωB97M-V": 1.39, "PBE0-D3(BJ)": 1.46, "r²SCAN-D4": 1.6, "B2GP-PLYP-D3(BJ)": 1.18}, "agreement": "They agree on its sign, and span 0.42 eV (30% of ωB97M-V's).", "of_which_eV": {"spin–orbit": 0.07}}, "adiabatic_electron_affinity": {"eV": {"ωB97M-V": 1.75, "PBE0-D3(BJ)": 1.79, "r²SCAN-D4": 1.87, "B2GP-PLYP-D3(BJ)": 1.47}, "agreement": "They agree on its sign, and span 0.40 eV (23% of ωB97M-V's).", "of_which_eV": {"zero-point": 0.09, "spin–orbit": 0.02}}, "anion's_vertical_detachment_energy": {"eV": {"ωB97M-V": 2.06, "PBE0-D3(BJ)": 2.15, "r²SCAN-D4": 2.11, "B2GP-PLYP-D3(BJ)": 1.89}, "agreement": "They agree on its sign, and span 0.26 eV (13% of ωB97M-V's).", "of_which_eV": {"spin–orbit": -0.05}}, "the_ion's_relaxation_from_the_neutral's_structure_in_ωB97M-V_eV": -0.32, "the_extra_electron's_orbital_in_the_relaxed_anion_in_ωB97M-V": {"percent_on": {"Ir 5d": 75, "O 2p": 15, "beyond the free atoms' filled and partly filled shells": 7}, "rms_radius_Å": 1.4, "note": "One of the two states is a broken-symmetry singlet, which can make this orbital too local.", "without_that_electron_it_is_a": "singlet"}}, "breaking": {"a_threshold_is": "The least energy that an electron has to bring, for two parts at rest in their lowest forms. An ion can appear later than that, since no barrier or rate of breaking is calculated, and attachment happens only at the molecule's resonances, which aren't calculated either. A negative threshold means that the step gives out energy. To break a bond into neutrals or an ion pair, an electron usually has to excite the molecule first, which can take several eV more than the energy given. Only the breaks that are listed were calculated, and another, such as one within a ligand or the loss of H2 or HX, may need less.", "breaks": [{"parts": [{"species": "Ir", "name": "iridium atom", "spins": {"Ir": "quartet", "Ir⁺": "quintet", "Ir⁻": "triplet"}, "in_ωB97M-V_eV": {"adiabatic ionisation energy": 8.86, "adiabatic electron affinity": 1.39}}, {"species": "hfac", "name": "the neutral radical of the hexafluoroacetylacetonato ligand", "spins": {"hfac": "doublet", "hfac⁺": "singlet", "hfac⁻": "singlet"}, "in_ωB97M-V_eV": {"adiabatic ionisation energy, to hfac⁺ (rearranged)": 9.98, "adiabatic electron affinity": 4.0}, "notes": ["hfac⁺ has 1 new C–O contact at a bonding distance (1.57 Å).", "In the search's def2-SVP, the lowest form with the neutral's bonds is a triplet 0.9 eV higher, which may not be a minimum.", "In ωB97M-V the form found of hfac⁺ lies 0.07 eV above CF3C(O)CHCO and CF3⁺, so it's at best metastable, and a loose complex of those would be lower."]}], "thresholds": [{"bond dissociation energy at 0 K": "Ir(hfac) → Ir + hfac", "eV": {"ωB97M-V": 3.35, "PBE0-D3(BJ)": 3.44, "r²SCAN-D4": 3.75, "B2GP-PLYP-D3(BJ)": 3.73}, "agreement": "They agree on its sign, and span 0.40 eV (12% of ωB97M-V's).", "of_which_eV": {"zero-point": -0.11, "spin–orbit": -0.36}}, {"dissociative ionisation": "e⁻ + Ir(hfac) → Ir⁺ + hfac + 2 e⁻", "eV": {"ωB97M-V": 12.21, "PBE0-D3(BJ)": 12.3, "r²SCAN-D4": 12.59, "B2GP-PLYP-D3(BJ)": 12.54}, "agreement": "They agree on its sign, and span 0.38 eV (3% of ωB97M-V's).", "of_which_eV": {"zero-point": -0.11, "spin–orbit": -0.3}, "dissociation_energy_of_Ir(hfac)⁺_into_these_in_ωB97M-V_eV": 4.41}, {"dissociative ionisation": "e⁻ + Ir(hfac) → Ir + hfac⁺ (rearranged) + 2 e⁻", "eV": {"ωB97M-V": 13.33, "PBE0-D3(BJ)": 13.49, "r²SCAN-D4": 13.81, "B2GP-PLYP-D3(BJ)": 13.7}, "agreement": "They agree on its sign, and span 0.48 eV (4% of ωB97M-V's).", "of_which_eV": {"zero-point": -0.08, "spin–orbit": -0.36}, "dissociation_energy_of_Ir(hfac)⁺_into_these_in_ωB97M-V_eV": 5.53}, {"dissociative attachment": "e⁻ + Ir(hfac) → Ir⁻ + hfac", "eV": {"ωB97M-V": 1.95, "PBE0-D3(BJ)": 2.03, "r²SCAN-D4": 2.15, "B2GP-PLYP-D3(BJ)": 2.23}, "agreement": "They agree on its sign, and span 0.28 eV (14% of ωB97M-V's).", "of_which_eV": {"zero-point": -0.11, "spin–orbit": -0.14}, "dissociation_energy_of_Ir(hfac)⁻_into_these_in_ωB97M-V_eV": 3.71}, {"dissociative attachment": "e⁻ + Ir(hfac) → Ir + hfac⁻", "eV": {"ωB97M-V": -0.65, "PBE0-D3(BJ)": -0.54, "r²SCAN-D4": -0.27, "B2GP-PLYP-D3(BJ)": -0.44}, "agreement": "They agree on its sign, and span 0.38 eV (58% of ωB97M-V's).", "of_which_eV": {"zero-point": -0.1, "spin–orbit": -0.36}, "dissociation_energy_of_Ir(hfac)⁻_into_these_in_ωB97M-V_eV": 1.1}, {"ion pair": "e⁻ + Ir(hfac) → Ir⁺ + hfac⁻ + e⁻", "eV": {"ωB97M-V": 8.21, "PBE0-D3(BJ)": 8.32, "r²SCAN-D4": 8.57, "B2GP-PLYP-D3(BJ)": 8.37}, "agreement": "They agree on its sign, and span 0.36 eV (4% of ωB97M-V's).", "of_which_eV": {"zero-point": -0.1, "spin–orbit": -0.3}}]}], "notes": ["In ωB97M-V the lowest dissociative ionisation here is e⁻ + Ir(hfac) → Ir⁺ + hfac + 2 e⁻, at 12.21 eV. It's the lowest in the other methods too.", "In ωB97M-V the lowest dissociative attachment here is e⁻ + Ir(hfac) → Ir + hfac⁻, at -0.65 eV. It's the lowest in the other methods too."]}, "structures": [{"species": "Ir(hfac)", "spin": "singlet", "in_ωB97X-D3(BJ)": {"parts": [{"part": "Ir", "count": 1, "Hirshfeld_charge_e": 0.16}, {"part": "hfac", "count": 1, "distances_Å": {"Ir–O": [1.909, 1.909]}, "Hirshfeld_charge_e": -0.16}], "angles_degrees": {"O–Ir–O": [101]}, "zero_point_energy_eV": 1.863, "atoms_Å": "Ir 0.000 0.000 0.000; F -3.571 3.621 -0.840; C -2.264 3.352 -0.975; F -1.577 4.294 -0.311; F -1.952 3.451 -2.276; C -1.907 1.956 -0.445; O -0.665 1.690 -0.589; C -2.897 1.141 0.114; C -2.692 -0.145 0.625; C -3.868 -0.940 1.209; F -4.059 -2.071 0.514; F -5.012 -0.238 1.181; F -3.619 -1.274 2.484; O -1.596 -0.800 0.677; H -3.908 1.539 0.153"}}, {"species": "Ir(hfac)⁺", "spin": "doublet", "⟨S²⟩_in_ωB97M-V": 0.75, "spins_relaxed": ["doublet", "quartet"], "starts_relaxed": {"by the learned potential": 22, "by DFT": 4}, "in_ωB97X-D3(BJ)": {"parts": [{"part": "Ir", "count": 1, "Hirshfeld_charge_e": 0.76, "Hirshfeld_spin": 0.99}, {"part": "hfac", "count": 1, "distances_Å": {"Ir–O": [1.92, 1.92]}, "Hirshfeld_charge_e": 0.24, "Hirshfeld_spin": 0.01}], "angles_degrees": {"O–Ir–O": [99]}, "zero_point_energy_eV": 1.874, "atoms_Å": "Ir 0.000 0.000 0.000; F -2.391 3.321 -2.060; C -1.195 3.073 -2.595; F -1.283 3.129 -3.920; F -0.321 3.982 -2.170; C -0.731 1.668 -2.132; O -0.556 1.624 -0.862; C -0.563 0.633 -3.052; C -0.170 -0.664 -2.719; C -0.036 -1.756 -3.811; F -0.203 -1.234 -5.023; F 1.171 -2.309 -3.729; F -0.968 -2.685 -3.598; O 0.104 -1.125 -1.553; H -0.754 0.851 -4.102"}}, {"species": "Ir(hfac)⁻", "spin": "doublet", "⟨S²⟩_in_ωB97M-V": 1.35, "spins_relaxed": ["doublet", "quartet"], "electronic_energies_of_other_low_spins_over_this_one_eV": {"quartet": {"ωB97M-V": 0.38, "PBE0-D3(BJ)": 0.5, "r²SCAN-D4": 0.57, "B2GP-PLYP-D3(BJ)": 0.36}}, "starts_relaxed": {"by the learned potential": 28, "by DFT": 6}, "in_ωB97X-D3(BJ)": {"parts": [{"part": "Ir", "count": 1, "Hirshfeld_charge_e": -0.09, "Hirshfeld_spin": 1.51}, {"part": "hfac", "count": 1, "distances_Å": {"Ir–O": [1.99, 1.99]}, "Hirshfeld_charge_e": -0.91, "Hirshfeld_spin": -0.51}], "angles_degrees": {"O–Ir–O": [109]}, "zero_point_energy_eV": 1.773, "atoms_Å": "Ir 0.000 0.000 0.000; F -4.280 -0.308 1.847; C -3.683 0.906 1.711; F -3.988 1.603 2.833; F -4.339 1.523 0.694; C -2.196 0.789 1.446; O -1.958 0.149 0.324; C -1.289 1.334 2.373; C 0.118 1.360 2.381; C 0.838 2.027 3.536; F 1.615 3.066 3.130; F 0.007 2.527 4.484; F 1.677 1.174 4.181; O 0.966 0.877 1.503; H -1.755 1.816 3.231"}}], "notes_on_the_results": {"doubts": ["The spin–orbit shift, which is only rough for a transition metal's ions, is 0.36 eV for Ir(hfac) → Ir + hfac (and over 0.3 eV for 4 more thresholds).", "In ωB97M-V, Ir(hfac)⁻ is a mixture of spins (⟨S²⟩ is 1.35, against 0.75 for a pure doublet), and no energy is corrected for that.", "The methods disagree on the spin of Ir⁺: the triplet is lower in ωB97M-V, by up to 0.13 eV. The relaxed Ir⁺ is taken as the quintet in every method.", "In the reference determinant of B2GP-PLYP-D3(BJ), Ir(hfac)⁻ at the neutral's structure is a mixture of spins (⟨S²⟩ is 1.29, against 0.75 for a pure doublet), which makes B2GP-PLYP-D3(BJ) less sure.", "In r²SCAN-D4, Ir(hfac)⁻ at the neutral's structure slid away from the electronic state that it started in.", "In ωB97M-V, Ir(hfac) at the anion's structure is a mixture of spins (⟨S²⟩ is 0.24, against 0.00 for a pure singlet), and no energy is corrected for that."]}, "run_times": ["ωB97X-D3(BJ) relaxations of a neutral species, with its vibrations, and its single points in four functionals and with spin–orbit coupling, and its ions at that structure, its Hartree–Fock orbitals and its dipole in small fields, in PySCF, 2 runs (14 to 15 atoms): 1,378 to 2,093 s each on 16 vCPUs (AMD EPYC, Intel Xeon).", "search over the ions' shapes, conformers and spins, with the learned potential OrbMol-v2, 2 runs (14 to 15 atoms): 52 to 116 s each on 4 vCPUs (AMD EPYC).", "ωB97X-D3(BJ) relaxations of a cation, with its vibrations, and its single points in four functionals and with spin–orbit coupling, in PySCF, 2 runs (14 to 15 atoms): 1,197 to 1,650 s each on 16 vCPUs (AMD EPYC).", "ωB97X-D3(BJ) relaxations of an anion, with its vibrations, and its single points in four functionals and with spin–orbit coupling, in PySCF, 2 runs (14 to 15 atoms): 806 to 5,999 s each on 16 vCPUs (AMD EPYC).", "ωB97X-D3(BJ) relaxations of a neutral species, with its vibrations, and its single points in four functionals and with spin–orbit coupling, and its ions at that structure, its Hartree–Fock orbitals and its dipole in small fields, in PySCF (1 atoms): 168 s on 4 vCPUs (AMD EPYC).", "ωB97X-D3(BJ) relaxations of a cation, with its vibrations, and its single points in four functionals and with spin–orbit coupling, in PySCF (1 atoms): 110 s on 4 vCPUs (AMD EPYC).", "ωB97X-D3(BJ) relaxations of an anion, with its vibrations, and its single points in four functionals and with spin–orbit coupling, in PySCF (1 atoms): 156 s on 4 vCPUs (Intel Xeon).", "a repeat of two charges' ωB97M-V single points, for the orbital between them, in PySCF (15 atoms): 961 s on 16 vCPUs (Intel Xeon)."]}